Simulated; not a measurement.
{"material": "amorphous Al₆₄Si₂₉Mg₇ oxide", "nominal_atomic_percent": {"Al": 24.52, "Mg": 2.68, "O": 61.69, "Si": 11.11}, "how_its_cells_were_made": "The learned potential PET-MAD-S 1.6 cooled 6 melts of about 98 atoms (starting temperature 3400 to 4100 K) at 75 to 90 K/ps, with its pressure corrected to DFT's, to 45% of their starting temperature, and then to 300 K in a few ps. VASP, in r²SCAN+rVV10 without spin, then relaxed each glass's atoms and volume at 0 K. Springs kept the hot anions from pairing. So fast a quench leaves more disorder than a real glass has, and the composition may really crystallise or unmix.", "cell": "Number 2 of 6. One cell's values scatter about the glass's.", "atoms_in_the_cell": {"Al": 24, "Mg": 2, "O": 60, "Si": 11}, "structure": {"method": "A learned potential's quench, last relaxed in r²SCAN+rVV10 by our DFT code.", "cubic_cell_side_angstrom": 10.433, "positions_angstrom": {"Al": [[9.43, 3.22, 3.84], [4.72, 1.77, 2.72], [0.52, 9.93, 10.24], [7.95, 5.23, 8.84], [4.18, 7.14, 3.92], [1.46, 4.56, 3.43], [9.85, 9.49, 7.8], [6.43, 9.96, 1.42], [2.99, 4.68, 8.37], [9.44, 5.88, 1.94], [1.73, 7.29, 8.91], [7.8, 1.11, 3.81], [2.31, 8.86, 6.38], [2.21, 6.54, 1.51], [9.81, 7.52, 4.47], [2.48, 5.99, 5.9], [7.84, 7.4, 6.72], [7.39, 8.15, 3.61], [7.13, 2.7, 1.43], [4.4, 7.93, 0.52], [5.51, 2.87, 5.47], [4.8, 10.03, 8.35], [1.22, 3.25, 6.28], [2.7, 3.38, 0.75]], "Mg": [[0.01, 0.23, 5.28], [6.94, 8.56, 9.02]], "O": [[8.44, 5.75, 7.2], [4.34, 1.95, 6.44], [5.86, 4.38, 6.25], [9.68, 0.3, 9.23], [10.29, 9.63, 1.36], [5.69, 3.6, 1.04], [1.03, 3.27, 4.54], [3.38, 10.05, 7.22], [2.13, 0.08, 10.35], [7.6, 1.61, 8.24], [3.46, 1.86, 1.35], [1.2, 3.36, 10.32], [8.66, 4.27, 5.0], [10.28, 3.94, 7.0], [8.53, 8.39, 7.93], [4.32, 5.68, 8.05], [1.03, 7.46, 2.41], [7.78, 5.51, 1.44], [7.3, 10.19, 10.25], [6.48, 4.35, 9.08], [6.16, 1.25, 1.85], [2.74, 7.29, 10.37], [10.2, 4.53, 2.81], [4.97, 8.56, 9.3], [6.91, 1.52, 5.48], [2.48, 4.41, 6.71], [7.89, 2.73, 2.98], [0.71, 9.42, 6.6], [8.27, 8.03, 5.19], [9.5, 1.45, 4.2], [10.38, 6.25, 5.56], [7.42, 9.89, 3.07], [4.89, 3.0, 3.87], [0.07, 9.09, 4.06], [4.21, 6.29, 5.54], [8.88, 7.21, 2.98], [2.09, 9.92, 2.68], [2.32, 0.5, 5.09], [1.46, 5.49, 8.91], [0.58, 8.58, 9.08], [3.74, 7.24, 2.18], [2.45, 4.69, 1.91], [7.58, 6.78, 9.68], [6.21, 7.04, 7.05], [0.33, 5.88, 0.68], [3.15, 8.58, 4.75], [9.34, 4.48, 9.47], [6.45, 8.08, 1.23], [1.73, 1.82, 7.12], [6.28, 10.06, 7.37], [5.84, 7.54, 3.86], [5.33, 6.06, 0.34], [8.31, 2.16, 0.29], [2.24, 7.29, 7.15], [4.51, 9.76, 1.08], [3.76, 4.0, 9.85], [8.88, 0.13, 6.57], [4.43, 0.93, 9.42], [4.45, 0.27, 3.61], [2.23, 5.92, 4.19]], "Si": [[5.25, 5.8, 6.72], [3.02, 1.09, 6.51], [6.87, 6.59, 0.69], [8.21, 1.01, 9.64], [0.72, 9.04, 2.56], [3.61, 0.5, 0.3], [0.38, 4.7, 9.96], [9.45, 5.0, 6.16], [7.4, 0.72, 6.88], [3.08, 10.03, 3.94], [5.35, 4.48, 10.19]]}}, "density": {"method": "The volume that VASP's r²SCAN+rVV10 gave after the learned potential's quench.", "known_error": "It was 4% from the measured density (root mean square) in 45 oxide glasses and dense films.", "g_per_cm3": 2.87}, "thermal_conductivity": {"method": "Calculated by the harmonic theory of Allen and Feldman, in r²SCAN+rVV10 without spin, by our plane-wave PAW DFT code. That relaxed the cell's atoms again at its volume, to 0.003 eV/Å, and found its force constants by perturbation theory, at 500 eV and Γ. They were interpolated to 4×4×4 wavevectors, with the long-ranged forces of the Born charges. A mode's diffusivity sums its couplings to the others by the heat flux, and we gave that sum's delta function a Gaussian's standard deviation of 1.6 meV, which is four spacings of the lower half of the modes. The modes have Bose–Einstein statistics, and the structure is frozen at every temperature. Anharmonicity, the long free paths of sound waves, any electrons' heat and a film's interfaces are left out.", "known_error": "It usually reads low, and it failed its check on films. For about 55 bulk oxide glasses at room temperature, it gave a median 0.8 of the measured value, and 0.65 to 1.1 for eight in ten. About a quarter of those were measured as diffusivities, which we multiplied by our own heat capacities. For 19 oxide and nitride films the median was 0.8 too, but that range was 0.5 to 1.6, and it predicted the changes between one laboratory's films no better than assuming none. In–Zn and In–Ga–Zn oxides read 0.45 to 0.75, and no oxide of Hf or Zr could be checked. Other temperatures are nearly unchecked, and the cold values can be much lower still, as Si₃N₄'s was at 100 K.", "cautions": ["Some of these results are doubtful; see the notes after them."], "at_300_k_w_per_m_k": 1.2, "along_x_y_and_z_at_300_k_w_per_m_k": [1.25, 1.04, 1.33], "by_temperature_w_per_m_k": {"100 K": 0.511, "150 K": 0.769, "200 K": 0.96, "250 K": 1.1, "300 K": 1.2, "400 K": 1.34, "500 K": 1.42, "600 K": 1.47}, "notes_on_the_results": {"cautions": ["In this cell, some interpolated modes away from Γ are imaginary, and are left out.", "In this cell, halving or doubling the Gaussian changes the value at 100 K by 15%."]}}, "dielectric_response": {"method": "Perturbation theory in r²SCAN+rVV10 by our DFT code, on a shifted 2×2×2 mesh, with the ions' part from the harmonic modes at Γ. One soft mode can dominate that part in a cell.", "known_error": "These weren't themselves checked against measurements. In 356 oxide cells both constants were a median 2% above those of a method in VASP, whose static constant erred by about 25% against measured oxides. That one was 1.6 to 1.8 times too high for five of nine films with much La or Zr, and only 0.4 to 0.6 of the four highest measured constants, those of Nb₂O₅, SrTa₂O₆, LaLuO₃ and a bismuth borate.", "electronic_dielectric_constant": 2.62, "static_dielectric_constant": 7.99, "mean_born_charges_e": {"Al": 2.74, "Mg": 2.03, "O": -1.73, "Si": 3.09}}, "run_times": ["r²SCAN+rVV10 relaxation, perturbation theory with a field and Allen–Feldman sums in our DFT code (97 atoms): 347 s on 16 vCPUs (AMD EPYC)."]}